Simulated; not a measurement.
{"title": "Selective deposition: binding and first reactions of MoCp₂H₂ [bis(cyclopentadienyl)dihydridomolybdenum] on amorphous TiO₂ with 4.1 OH per nm²", "notation": "A star marks what is bound to the surface. Cp is cyclopentadienyl.", "series": [{"series": "Selective deposition: MoCp₂H₂ [bis(cyclopentadienyl)dihydridomolybdenum] on each surface", "what_changes": "the surface"}, {"series": "Selective deposition: each precursor on amorphous TiO₂ with 4.1 OH per nm²", "what_changes": "the precursor"}], "method": {"slab": "The slab is a free film of fixed area, which a learned potential quenched from the melt and r²SCAN+rVV10 relaxed. Its lower part is held, and its back is bare. r²SCAN+rVV10 chose the places of three split water molecules on top, and found none of the potential's annealed forms lower. For this record DFT relaxed all but the 47 held atoms of the slab's 117 (Ti₃₆H₆O₇₅), in a periodic cell of 13.00 by 13.00 Å at 120° (1.46 nm²) that is 32.5 Å high.", "dft": "Plane-wave PAW DFT, with a cutoff of 540 eV (around which the plane waves fade out), the Γ point alone, Gaussian smearing of 0.01 eV and a dipole correction. Each gas is one molecule in a box, at the same cutoff. Structures were converged on r²SCAN+rVV10's own forces, to 0.03 eV/Å unless a doubt says otherwise, by our optimiser, in which a learned potential only chooses the next point. Each energy is then a single point with a search for lower electronic states, magnetic ones included. The values in HSE06-D3(BJ), optB88-vdW and rev-vdW-DF2 are such single points on r²SCAN+rVV10's structures, and not those methods' own minima or saddles. ωB97M-V was run only where r²SCAN+rVV10 gives the slab a gap of over 1.2 eV in all the states concerned.", "search_for_poses": "Poses of the whole molecule were proposed by the learned potential PET-MAD-S 1.6.0 and another learned potential, from 240 starts and by brief heating. DFT relaxed 7 of the lowest. The bound state is the lowest that stayed whole, of those and of the reactions' own starts, and a lower one may exist.", "search_for_reactions": "The sorts of reaction were chosen by rule, from the molecule's groups and the face's sites. Each was searched with the potential PET-MAD (PET-MAD-S 1.6, learned from r²SCAN without spin), with D3(BJ) added, from many docked starts at a few sites of each kind and from the lowest poses, by climbing from half-made bonds and by driving them. A second search with a learned potential proposed further paths. DFT followed the likeliest paths of the likeliest sorts, going by their tops and by how firmly their products are held. A product is its own path's, and a lower one may lie at another site. A saddle has a negative curvature in DFT, and was followed down on both sides. No barrier was searched for between the gas, the bound state and a path's own start. A lower path, or another reaction altogether, may exist.", "warnings": "The optimiser's points go through the program's interface for dynamics, which can warn of a trajectory's energy whenever the search jumps to an unrelated structure. A real change of electronic state at a given structure shows against its single point, and is then listed as a doubt.", "states": "All of these are r²SCAN+rVV10's, unless a key names another method. An atom's number is its place in the cell, and a bonded neighbour is any atom within about 1.3 times the sum of the covalent radii, which at a saddle can be a mere contact. Energies count from the surface before the step, with any arriving gas far away. An imaginary wavenumber is from DFT's curvature along a direction that the optimiser's model gave, so its size is a lower limit. A slab's gap and edges are those of the whole thin slab at its k-points, surface states and underside included, so they aren't the material's own. Where a molecule has no bound empty level, its LUMO is a state of its box. The dipole is the whole cell's, and is positive where its positive end is on top. Lists of vibrations hold the other atoms still, and so can give a smaller imaginary one. Positions are those of the molecule and the atoms that hold it, with the vacuum along +z."}, "known_errors": ["This method's transition states missed our check against measurements: r²SCAN+rVV10 put 18 of 19, mostly of small molecules on silicon and metals, lower against the gas than experiments do, and was off by 0.38 eV on average (76% of their mean size, or 3.7 decades in a rate at 250 °C), and rev-vdW-DF2 by 0.30 eV (59%). A second check judged r²SCAN+rVV10's mean errors by pass marks that we fixed beforehand. Its measurements are mostly of small molecules, and its desorptions mostly of weakly bound ones, near 200 K. The 55 free-energy barriers to desorption from metals were 22% off, mostly too high, which passes, but is no better than guessing one value for all (rev-vdW-DF2 was 30% off, mostly too low, and misses). Without Au and Ag r²SCAN+rVV10's error is 32%, which would miss. The 31 on bare oxides and graphite were 18% off, which passes (rev-vdW-DF2 was 29% off, and misses). The 20 prefactors of desorption were 1.5 decades off, mostly too high, which only just passes, but is no better than guessing one value for all. The 16 free-energy barriers to a first reaction on metals were 26% off, mostly too low, which misses (rev-vdW-DF2 was 26% off, mostly too low, and misses). The 14 free-energy barriers to a layer's decomposition on metals were 51% off, mostly too high, which misses, and is no better than guessing one value for all (rev-vdW-DF2 was 50% off, and misses). The worst was four times too high, in a perfect layer that left its fragments no free site, and 3 more layers gave no value. The 10 chances that a precursor reacts at a collision were 4.2 decades off, too high in 8, which misses, and is no better than guessing one value for all (rev-vdW-DF2 was 4.0 decades off, too high in 8, and misses). About half of those references are our estimates from the dose that saturates a face, whereas the calculation is for its best site. The 12 chances that H₂ or CH₄ reacts at a collision with a metal were 1.6 decades off, too high in 12, which passes (rev-vdW-DF2 was 1.0 decades off, too high in 10, and passes). The 43 full layers' densities were 27% off, which misses. On metals the outcome was right for 42 of 43 molecules that react on heating, and 18 of 27 that leave whole, which misses. Another 5 of its slowest cases hadn't ended. No rate was checked for a precursor of Mo, Ru or Hf, on a native oxide, or for any precursor on a layer.", "In r²SCAN+rVV10, 39 bound states moved by 0.02 eV on average (1% of the binding), and by 0.2 eV at most. The tops of 34 fastest reactions moved by 0.11 eV (11% of the barrier): four were lower by 0.1 to 0.5 eV, and three were higher, the worst by 0.8 and 1.2 eV. Once a slower reaction's top fell by 0.5 eV, which made it the fastest. Both searches share their potentials and their rules for sites, so they can miss the same path.", "Outside the rates, energies are electronic ones, extrapolated to no smearing, with no zero-point, thermal or entropy terms and no spin–orbit coupling. They hold for this slab and coverage, and the slab's size wasn't varied for this case.", "The face is one ideal slab, without steps, defects or impurities other than any that its description names, and it carries one such molecule in each cell.", "These are calculated steps on ideal slabs, and no forecast of whether or where a film grows, even where the methods agree. A rule that we built on such steps called 22 of 50 published cases of selective deposition rightly (44%), where always saying “no selectivity” gets 25."], "binding": {"value": {"quantity": "adsorption energy, which is negative where it binds. With its sign turned it's the barrier to desorption, if none lies in the way of adsorption", "eV": {"r²SCAN+rVV10": -1.33, "HSE06-D3(BJ)": -1.59, "optB88-vdW": -1.51, "rev-vdW-DF2": -1.21}, "agreement": "The slab's 4 methods with dispersion agree on the sign, and span 0.38 eV, or 29% of r²SCAN+rVV10's value."}, "relaxed_poses_above_the_lowest_in_r²SCAN+rVV10_eV": "0.00, 0.11, 0.17, 0.32, 1.36, 1.81 (it reacted), 1.95 (it reacted). These are the relaxations' own energies, before any search for a lower magnetic state.", "held_by": "2 dihydrogen bonds between its H and the face's H", "shortest_distances_Å": {"its H to the face's H": 1.47}, "its_most_stretched_bond": "Mo–C, by 3%", "states": {"the surface alone": {"bonded_neighbours_Å": {"H111": "O81 0.97", "H116": "O115 0.96"}, "bader_charges_e": {"H111": 0.61, "H116": 0.6}, "gap_eV": {"r²SCAN+rVV10": 3.22, "HSE06-D3(BJ)": 4.4}, "band_edges_from_the_vacuum_eV": {"r²SCAN+rVV10": {"highest_filled": -7.81, "lowest_empty": -4.6}, "HSE06-D3(BJ)": {"highest_filled": -8.55, "lowest_empty": -4.15}}, "dipole_e_Å": 0.3}, "the free molecule": {"bonded_neighbours_Å": {"Mo118": "H140 1.68, H139 1.68, 10 C at 2.23 to 2.33", "H139": "Mo118 1.68"}, "bader_charges_e": {"Mo118": 1.35, "H139": -0.27}, "homo_lumo_gap_eV": {"r²SCAN+rVV10": 3.4, "HSE06-D3(BJ)": 3.9}}, "the bound molecule": {"bonded_neighbours_Å": {"H111": "O81 0.99", "H116": "O115 0.99", "Mo118": "H139 1.69, H140 1.69, 10 C at 2.24 to 2.35", "H139": "Mo118 1.69"}, "bader_charges_e": {"H111": 0.6, "H116": 0.59, "Mo118": 1.35, "H139": -0.32, "sum over the atoms from the gas": 0.15}, "gap_eV": {"r²SCAN+rVV10": 0.62, "HSE06-D3(BJ)": 1.54}, "dipole_e_Å": 0.83}}, "vibrations": {"method": "r²SCAN+rVV10, harmonic, with imaginary wavenumbers written as negative", "moving_atoms": "C10H12Mo", "zero_point_energy_less_the_reactants_eV": 0.04, "wavenumbers_per_cm": [3263, 3253, 3246, 3243, 3242, 3239, 3231, 3230, 3227, 3225, 1912, 1878, 1449, 1446, 1445, 1442, 1393, 1388, 1377, 1368, 1278, 1274, 1128, 1127, 1082, 1079, 1077, 1068, 1026, 1019, 1015, 1012, 965, 948, 922, 915, 876, 874, 862, 855, 850, 847, 839, 828, 816, 805, 802, 780, 727, 626, 617, 615, 606, 540, 424, 415, 371, 343, 322, 273, 168, 134, 90, 72, 64, 58, 51, 48, 37]}, "positions_Å": "O81 5.78 11.15 15.64; H111 6.68 11.26 16.02; O115 12.03 9.36 16.67; H116 11.18 9.84 16.81; Mo118 9.26 11.34 17.68; C119 10.49 12.74 16.28; C120 9.38 13.49 16.75; C121 9.46 13.57 18.16; C122 10.64 12.88 18.56; C123 11.29 12.35 17.40; H124 10.69 12.50 15.25; H125 8.59 13.89 16.14; H126 8.77 14.10 18.80; H127 11.01 12.80 19.57; H128 12.23 11.83 17.36; C129 9.25 10.44 19.74; C130 7.88 10.69 19.38; C131 7.58 9.83 18.30; C132 8.73 9.07 17.98; C133 9.78 9.44 18.86; H134 9.78 10.91 20.56; H135 7.20 11.36 19.87; H136 6.63 9.77 17.78; H137 8.80 8.34 17.18; H138 10.76 9.01 18.89; H139 7.89 11.67 16.75; H140 9.55 10.52 16.23"}, "reactions": [{"sort": "exchange of its H with the face's O–H", "equation": "O–H* + MoCp₂H₂ → O–MoH(C₅H₅)₂* + H₂", "reacting_bonds": {"where_the_path's_search_began": "at an OH bonded to one Ti, with that group's own hydrogen", "bonds_to_form": ["H111–H139", "Mo118–O81"], "bonds_to_break": ["O81–H111", "Mo118–H139"]}, "outcome": "Two saddles were found on the path.", "values": [{"quantity": "barrier, from the bound molecule to the highest saddle", "eV": {"r²SCAN+rVV10": 1.43, "HSE06-D3(BJ)": 1.5, "optB88-vdW": 1.26, "rev-vdW-DF2": 1.36}, "agreement": "The slab's 4 methods with dispersion span 0.24 eV, or 17% of r²SCAN+rVV10's value."}, {"quantity": "energy of the highest saddle, from the reactants apart", "eV": {"r²SCAN+rVV10": 0.1, "HSE06-D3(BJ)": -0.09, "optB88-vdW": -0.25, "rev-vdW-DF2": 0.15}, "agreement": "The slab's 4 methods with dispersion disagree on the sign, and span 0.40 eV, about a value near zero."}, {"quantity": "reaction energy with all the products on the surface, from the reactants apart", "eV": {"r²SCAN+rVV10": -0.48, "HSE06-D3(BJ)": -0.59, "optB88-vdW": -0.83, "rev-vdW-DF2": -0.43}, "agreement": "The slab's 4 methods with dispersion agree on the sign, and span 0.40 eV, or 83% of r²SCAN+rVV10's value."}, {"quantity": "reaction energy with the by-product in the gas, from the reactants apart", "eV": {"r²SCAN+rVV10": -0.42, "HSE06-D3(BJ)": -0.51, "optB88-vdW": -0.75, "rev-vdW-DF2": -0.37}, "agreement": "The slab's 4 methods with dispersion agree on the sign, and span 0.38 eV, or 90% of r²SCAN+rVV10's value."}, {"quantity": "desorption energy of the by-product, which includes the surface's relaxation afterwards, with no barrier searched for", "eV": {"r²SCAN+rVV10": 0.06, "HSE06-D3(BJ)": 0.08, "optB88-vdW": 0.08, "rev-vdW-DF2": 0.06}, "agreement": "The slab's 4 methods with dispersion agree on the sign, and span 0.02 eV, about a value near zero."}], "notes": ["HSE06-D3(BJ)'s values are less sure, since the program warned of saddle 2 (unconfirmed state)."], "states": [{"state": "the path's start", "is": "a minimum", "energy_eV": -1.14, "lengths_Å": {"H111–H139": 1.61, "Mo118–O81": 3.7, "O81–H111": 1.0, "Mo118–H139": 1.69}, "bonded_neighbours_Å": {"O81": "H111 1.00, Ti73 1.78", "H111": "O81 1.00", "Mo118": "H140 1.68, H139 1.69, 10 C at 2.24 to 2.35", "H139": "Mo118 1.69"}, "bader_charges_e": {"O81": -1.16, "H111": 0.61, "Mo118": 1.35, "H139": -0.3, "sum over the atoms from the gas": 0.14}, "gap_eV": {"r²SCAN+rVV10": 0.49, "HSE06-D3(BJ)": 1.4}, "dipole_e_Å": 0.73}, {"state": "saddle 1", "is": "a saddle", "energy_eV": -0.85, "lengths_Å": {"H111–H139": 1.03, "Mo118–O81": 3.42, "O81–H111": 1.37, "Mo118–H139": 1.72}, "angles_deg": {"O81–H111–H139": 141, "Mo118–H139–H111": 95, "H111–O81–Mo118": 10, "H139–Mo118–O81": 36}, "imaginary_wavenumber_per_cm": 932, "bonded_neighbours_Å": {"O81": "Ti73 1.71", "H111": "Mo118 2.08", "Mo118": "H140 1.66, H139 1.72, H111 2.08, 10 C at 2.26 to 2.36", "H139": "Mo118 1.72"}, "bader_charges_e": {"O81": -1.04, "H111": 0.33, "Mo118": 1.37, "H139": -0.25}, "gap_eV": {"r²SCAN+rVV10": 1.51, "HSE06-D3(BJ)": 2.49}, "dipole_e_Å": 1.13}, {"state": "intermediate 1", "is": "a minimum", "energy_eV": -1.14, "lengths_Å": {"H111–H139": 1.04, "Mo118–O81": 4.1, "O81–H111": 2.39, "Mo118–H139": 1.71}, "bonded_neighbours_Å": {"O81": "Ti73 1.66", "H111": "Mo118 1.73", "Mo118": "H140 1.65, H139 1.71, H111 1.73, 10 C at 2.29 to 2.34", "H139": "Mo118 1.71"}, "bader_charges_e": {"O81": -0.99, "H111": -0.03, "Mo118": 1.39, "H139": -0.08}, "gap_eV": {"r²SCAN+rVV10": 2.8, "HSE06-D3(BJ)": 3.79}, "dipole_e_Å": 1.36, "other_bonds_since_the_reactants": "H111–Mo118 formed"}, {"state": "saddle 2", "is": "a saddle", "energy_eV": 0.1, "lengths_Å": {"H111–H139": 0.75, "Mo118–O81": 3.05, "O81–H111": 2.31, "Mo118–H139": 2.6}, "angles_deg": {"O81–H111–H139": 132, "Mo118–H139–H111": 103, "H111–O81–Mo118": 63, "H139–Mo118–O81": 60}, "imaginary_wavenumber_per_cm": 243, "bonded_neighbours_Å": {"O81": "Ti73 1.68", "H111": "H139 0.75", "Mo118": "H140 1.66, 10 C at 2.23 to 2.33", "H139": "H111 0.75"}, "bader_charges_e": {"O81": -1.03, "H111": 0.05, "Mo118": 1.43, "H139": -0.06}, "gap_eV": {"r²SCAN+rVV10": 1.48, "HSE06-D3(BJ)": 2.5}, "dipole_e_Å": 1.26}, {"state": "the path's end", "is": "a minimum", "energy_eV": -0.48, "lengths_Å": {"H111–H139": 0.74, "Mo118–O81": 2.25, "O81–H111": 3.92, "Mo118–H139": 4.45}, "bonded_neighbours_Å": {"O81": "Ti73 1.74, Mo118 2.25", "H111": "H139 0.74", "Mo118": "H140 1.66, 10 C at 2.23 to 2.41, O81 2.25", "H139": "H111 0.74"}, "bader_charges_e": {"O81": -1.08, "H111": 0.02, "Mo118": 1.5, "H139": -0.02}, "gap_eV": {"r²SCAN+rVV10": 0.87, "HSE06-D3(BJ)": 1.83}, "dipole_e_Å": 1.1}, {"state": "the surface after the step", "is": "a minimum", "lengths_Å": {"Mo118–O81": 2.25}, "bonded_neighbours_Å": {"O81": "Ti73 1.74, Mo118 2.25", "Mo118": "H140 1.66, 10 C at 2.23 to 2.41, O81 2.25"}, "bader_charges_e": {"O81": -1.08, "Mo118": 1.5}, "gap_eV": {"r²SCAN+rVV10": 0.89, "HSE06-D3(BJ)": 1.85}, "band_edges_from_the_vacuum_eV": {"r²SCAN+rVV10": {"highest_filled": -4.46, "lowest_empty": -3.57}, "HSE06-D3(BJ)": {"highest_filled": -4.99, "lowest_empty": -3.14}}, "dipole_e_Å": 1.11}, {"state": "the leaving gas", "is": "a molecule of H₂", "lengths_Å": {"H111–H139": 0.74}, "bonded_neighbours_Å": {"H111": "H139 0.74", "H139": "H111 0.74"}, "bader_charges_e": {"H111": 0.0, "H139": 0.0}, "homo_lumo_gap_eV": {"r²SCAN+rVV10": 10.91, "HSE06-D3(BJ)": 11.49}}], "vibrations_at_its_top": {"method": "r²SCAN+rVV10, harmonic, with imaginary wavenumbers written as negative", "moving_atoms": "C10H13MoO3", "zero_point_energy_less_the_reactants_eV": -0.08, "wavenumbers_per_cm": [4209, 3264, 3262, 3256, 3252, 3244, 3239, 3232, 3232, 3228, 3165, 1999, 1461, 1450, 1444, 1437, 1386, 1385, 1372, 1361, 1284, 1276, 1127, 1127, 1100, 1084, 1074, 1060, 1029, 1018, 1013, 1008, 979, 972, 945, 932, 903, 899, 861, 856, 854, 847, 843, 837, 811, 785, 760, 754, 734, 717, 668, 614, 610, 607, 591, 489, 479, 449, 419, 411, 373, 369, 357, 324, 319, 306, 278, 255, 254, 234, 231, 200, 154, 92, 79, 69, 59, 49, 36, 32, -282]}, "positions_Å": {"saddle 2": "Ti73 5.48 10.83 14.01; O81 5.80 11.16 15.63; H111 5.89 10.16 17.70; Mo118 8.10 11.96 17.47; C119 7.26 14.10 17.05; C120 6.35 13.44 17.90; C121 6.99 13.09 19.12; C122 8.34 13.55 19.01; C123 8.52 14.16 17.72; H124 7.05 14.48 16.06; H125 5.34 13.17 17.62; H126 6.53 12.63 19.98; H127 9.08 13.52 19.79; H128 9.41 14.64 17.34; C129 9.12 10.17 18.47; C130 8.92 9.81 17.11; C131 9.65 10.69 16.28; C132 10.30 11.65 17.11; C133 9.98 11.31 18.47; H134 8.73 9.65 19.33; H135 8.25 9.04 16.76; H136 9.75 10.62 15.21; H137 10.97 12.42 16.78; H138 10.39 11.79 19.34; H139 6.29 10.31 18.32; H140 8.09 12.31 15.85", "the surface after the step": "Ti73 5.53 10.87 14.14; O81 6.02 11.34 15.74; Mo118 7.46 12.10 17.29; C119 6.58 14.25 17.41; C120 5.56 13.43 17.94; C121 6.02 12.73 19.06; C122 7.37 13.16 19.27; C123 7.73 14.09 18.24; H124 6.49 14.91 16.56; H125 4.58 13.33 17.51; H126 5.45 12.05 19.66; H127 8.00 12.87 20.09; H128 8.65 14.65 18.16; C129 8.21 9.96 17.63; C130 8.73 10.43 16.38; C131 9.62 11.50 16.59; C132 9.65 11.75 17.97; C133 8.79 10.80 18.61; H134 7.58 9.10 17.78; H135 8.47 10.06 15.41; H136 10.15 12.04 15.82; H137 10.22 12.52 18.46; H138 8.62 10.72 19.68; H140 7.91 12.98 15.95"}}, {"sort": "exchange of its C₅H₅ with the face's O–H", "equation": "O–H* + MoCp₂H₂ → O–MoH₂(C₅H₅)* + CpH", "reacting_bonds": {"where_the_path's_search_began": "at an OH bonded to one Ti, with that group's own hydrogen", "bonds_to_form": ["H111–C129", "Mo118–O81"], "bonds_to_break": ["O81–H111"], "bonds_free_to_break_or_stay": ["Mo118–C129", "Mo118–C130", "Mo118–C131", "Mo118–C132", "Mo118–C133"]}, "outcome": "Two saddles were found on the path. The product has a lower form, which a learned potential found and DFT relaxed, and the way to it wasn't calculated.", "doubts": ["Some of these results are doubtful; see the notes after them."], "values": [{"quantity": "barrier, from the bound molecule to the highest saddle", "eV": {"r²SCAN+rVV10": 1.43, "HSE06-D3(BJ)": 1.56, "optB88-vdW": 1.3, "rev-vdW-DF2": 1.36}, "agreement": "The slab's 4 methods with dispersion span 0.26 eV, or 18% of r²SCAN+rVV10's value."}, {"quantity": "energy of the highest saddle, from the reactants apart", "eV": {"r²SCAN+rVV10": 0.1, "HSE06-D3(BJ)": -0.03, "optB88-vdW": -0.2, "rev-vdW-DF2": 0.16}, "agreement": "The slab's 4 methods with dispersion disagree on the sign, and span 0.36 eV, or 360% of r²SCAN+rVV10's value."}, {"quantity": "reaction energy with all the products on the surface, from the reactants apart", "eV": {"r²SCAN+rVV10": 0.06, "HSE06-D3(BJ)": -0.02, "optB88-vdW": -0.23, "rev-vdW-DF2": 0.13}, "agreement": "The slab's 4 methods with dispersion disagree on the sign, and span 0.36 eV, about a value near zero."}, {"quantity": "reaction energy with the by-product in the gas, from the reactants apart", "eV": {"r²SCAN+rVV10": 0.58, "HSE06-D3(BJ)": 0.54, "optB88-vdW": 0.31, "rev-vdW-DF2": 0.59}, "agreement": "The slab's 4 methods with dispersion agree on the sign, and span 0.28 eV, or 48% of r²SCAN+rVV10's value."}, {"quantity": "the same, with the product in its settled form", "eV": {"r²SCAN+rVV10": 0.4, "HSE06-D3(BJ)": 0.42, "optB88-vdW": 0.13, "rev-vdW-DF2": 0.38}, "agreement": "The slab's 4 methods with dispersion agree on the sign, and span 0.29 eV, or 72% of r²SCAN+rVV10's value."}, {"quantity": "desorption energy of the by-product, which includes the surface's relaxation afterwards, with no barrier searched for", "eV": {"r²SCAN+rVV10": 0.52, "HSE06-D3(BJ)": 0.56, "optB88-vdW": 0.54, "rev-vdW-DF2": 0.46}, "agreement": "The slab's 4 methods with dispersion agree on the sign, and span 0.10 eV, or 19% of r²SCAN+rVV10's value."}], "notes": ["Where two minima follow each other on the path, the saddle between them wasn't located. They can differ in conformation or in bonding."], "states": [{"state": "saddle 2", "is": "a saddle", "energy_eV": 0.1, "lengths_Å": {"H111–C129": 1.09, "Mo118–O81": 2.88, "O81–H111": 2.24, "Mo118–C129": 2.66, "Mo118–C130": 2.29, "Mo118–C131": 2.32, "Mo118–C132": 2.29, "Mo118–C133": 2.26}, "angles_deg": {"O81–H111–C129": 137, "Mo118–C129–H111": 88, "H111–O81–Mo118": 66, "C129–Mo118–O81": 69, "C130–Mo118–O81": 86, "C131–Mo118–O81": 121, "C132–Mo118–O81": 123, "C133–Mo118–O81": 88}, "imaginary_wavenumber_per_cm": 41, "bonded_neighbours_Å": {"O81": "Ti73 1.70", "H111": "C129 1.09", "Mo118": "H140 1.65, H139 1.68, 10 C at 2.26 to 2.66", "C129": "H111 1.09, H134 1.10, C130 1.51, C133 1.51, Mo118 2.66", "C130": "H135 1.08, C131 1.41, C129 1.51, Mo118 2.29", "C131": "H136 1.08, C130 1.41, C132 1.42, Mo118 2.32", "C132": "H137 1.08, C131 1.42, C133 1.42, Mo118 2.29", "C133": "H138 1.08, C132 1.42, C129 1.51, Mo118 2.26"}, "bader_charges_e": {"O81": -1.05, "H111": 0.07, "Mo118": 1.47, "C129": 0.04, "C130": -0.14, "C131": -0.08, "C132": -0.12, "C133": -0.2}, "gap_eV": {"r²SCAN+rVV10": 2.0, "HSE06-D3(BJ)": 2.93}, "dipole_e_Å": 1.35}, {"state": "the path's end", "is": "a minimum", "energy_eV": 0.06, "lengths_Å": {"H111–C129": 1.08, "Mo118–O81": 2.44, "O81–H111": 2.3, "Mo118–C129": 2.77, "Mo118–C130": 2.29, "Mo118–C131": 2.29, "Mo118–C132": 2.28, "Mo118–C133": 2.3}, "bonded_neighbours_Å": {"O81": "Ti73 1.73, Mo118 2.44", "H111": "C129 1.08", "Mo118": "H140 1.65, H139 1.68, 9 C at 2.28 to 2.39, O81 2.44", "C129": "H111 1.08, H134 1.11, C130 1.51, C133 1.51", "C130": "H135 1.08, C131 1.42, C129 1.51, Mo118 2.29", "C131": "H136 1.08, C132 1.42, C130 1.42, Mo118 2.29", "C132": "H137 1.08, C131 1.42, C133 1.42, Mo118 2.28", "C133": "H138 1.08, C132 1.42, C129 1.51, Mo118 2.30"}, "bader_charges_e": {"O81": -1.07, "H111": 0.04, "Mo118": 1.5, "C129": 0.09, "C130": -0.14, "C131": -0.11, "C132": -0.12, "C133": -0.19}, "gap_eV": {"r²SCAN+rVV10": 1.75, "HSE06-D3(BJ)": 2.66}, "dipole_e_Å": 1.24}, {"state": "the surface after the step", "is": "a minimum", "lengths_Å": {"Mo118–O81": 1.95}, "bonded_neighbours_Å": {"O81": "Ti73 1.76, Mo118 1.95", "Mo118": "H139 1.64, H140 1.68, O81 1.95, O51 2.21, C121 2.24, C122 2.25, C120 2.29, C123 2.32, C119 2.34"}, "bader_charges_e": {"O81": -1.08, "Mo118": 1.48}, "gap_eV": {"r²SCAN+rVV10": 1.19, "HSE06-D3(BJ)": 2.1}, "band_edges_from_the_vacuum_eV": {"r²SCAN+rVV10": {"highest_filled": -5.19, "lowest_empty": -4.01}, "HSE06-D3(BJ)": {"highest_filled": -5.69, "lowest_empty": -3.6}}, "dipole_e_Å": 0.8, "other_bonds_since_the_reactants": "O51–Mo118 formed"}, {"state": "the settled product", "bonded_neighbours_Å": {"O81": "Ti73 1.70, Mo118 2.07", "Mo118": "H139 1.68, H140 1.68, O81 2.07, O51 2.16, O112 2.25, C122 2.24, C121 2.25, C120 2.27, C123 2.30, C119 2.32"}, "bader_charges_e": {"O81": -1.03, "Mo118": 1.64}, "gap_eV": {"r²SCAN+rVV10": 1.17, "HSE06-D3(BJ)": 2.04}, "dipole_e_Å": 1.01}], "notes_on_the_results": {"doubts": ["Another proposed path, which might be lower, came to nothing in DFT. The path has a hump, at which no saddle was found."]}}, {"sort": "scission of its Mo–H bond", "equation": "MoCp₂H₂ → MoH(C₅H₅)₂* + H*", "reacting_bonds": {"where_the_path's_search_began": "with the molecule's Mo brought to an O atom bonded to two Ti, and its H to a Ti atom bonded to five O, across the bond between those", "bonds_to_form": ["Mo118–O71", "H139–Ti100"], "bonds_to_break": ["Mo118–H139"], "bonds_free_to_break_or_stay": ["O71–Ti100"]}, "outcome": "One saddle was found on the path.", "values": [{"quantity": "barrier, from the bound molecule to the highest saddle", "eV": {"r²SCAN+rVV10": 1.92, "HSE06-D3(BJ)": 2.02, "optB88-vdW": 1.89, "rev-vdW-DF2": 1.89}, "agreement": "The slab's 4 methods with dispersion span 0.13 eV, or 7% of r²SCAN+rVV10's value."}, {"quantity": "energy of the highest saddle, from the reactants apart", "eV": {"r²SCAN+rVV10": 0.6, "HSE06-D3(BJ)": 0.43, "optB88-vdW": 0.38, "rev-vdW-DF2": 0.69}, "agreement": "The slab's 4 methods with dispersion agree on the sign, and span 0.31 eV, or 52% of r²SCAN+rVV10's value."}, {"quantity": "reaction energy with all the products on the surface, from the reactants apart", "eV": {"r²SCAN+rVV10": 0.13, "HSE06-D3(BJ)": -0.03, "optB88-vdW": 0.02, "rev-vdW-DF2": 0.33}, "agreement": "The slab's 4 methods with dispersion lie on both sides of zero, and span 0.36 eV, or 277% of r²SCAN+rVV10's value."}], "states": [{"state": "the saddle", "is": "a saddle", "energy_eV": 0.6, "lengths_Å": {"Mo118–O71": 2.5, "H139–Ti100": 1.73, "Mo118–H139": 2.5, "O71–Ti100": 2.0}, "angles_deg": {"H139–Mo118–O71": 54, "Ti100–O71–Mo118": 100, "Mo118–H139–Ti100": 108, "O71–Ti100–H139": 75}, "imaginary_wavenumber_per_cm": 202, "bonded_neighbours_Å": {"O71": "Ti43 1.77, Ti100 2.00, Mo118 2.50", "Ti100": "H139 1.73, O115 1.83, O89 1.88, O11 1.95, O71 2.00, O50 2.30", "Mo118": "H140 1.66, 10 C at 2.23 to 2.41, O71 2.50", "H139": "Ti100 1.73"}, "bader_charges_e": {"O71": -1.16, "Ti100": 2.24, "Mo118": 1.46, "H139": -0.41, "sum over the atoms from the gas": 0.44}, "gap_eV": {"r²SCAN+rVV10": 0.77, "HSE06-D3(BJ)": 1.68}, "dipole_e_Å": 1.3}, {"state": "the path's end", "is": "a minimum", "energy_eV": 0.13, "lengths_Å": {"Mo118–O71": 2.19, "H139–Ti100": 1.72, "Mo118–H139": 3.28, "O71–Ti100": 2.06}, "bonded_neighbours_Å": {"O71": "Ti43 1.80, Ti100 2.06, Mo118 2.19", "Ti100": "H139 1.72, O115 1.83, O89 1.88, O11 1.98, O71 2.06, O50 2.29", "Mo118": "H140 1.66, O71 2.19, 10 C at 2.24 to 2.35", "H139": "Ti100 1.72"}, "bader_charges_e": {"O71": -1.18, "Ti100": 2.23, "Mo118": 1.5, "H139": -0.44, "sum over the atoms from the gas": 0.42}, "gap_eV": {"r²SCAN+rVV10": 1.0, "HSE06-D3(BJ)": 1.96}, "dipole_e_Å": 1.25}]}], "rates": {"about": "Rates are by transition-state theory, from each named method's energies on r²SCAN+rVV10's structures, with a value for each temperature. The spread is the range of the methods' logarithms. rev-vdW-DF2 and optB88-vdW are close kin, so their agreement shows little. Gases are ideal, with their translation, rigid rotation, symmetry number and spin. Calculated vibrations are r²SCAN+rVV10's harmonic ones, of the whole molecule and of the surface's light atoms that it engages. A small imaginary one counts as real, and any under 50 cm⁻¹ is raised to that. Estimated vibrations come from a rule of ours, which turns a gas's rigid motions into soft vibrations and is fitted to calculated ones, so their prefactors are only typical ones. On 919 calculated states, most of them outside that fit, it misses the free energy's thermal part by 12% on average (about 13-fold in a rate at 280 °C), and by far more with bulky ligands, so it's shifted to match a like calculated state where there is one. Every site is taken to cover 0.2 nm², to match the calculated one, to ignore its neighbours and to trap each molecule that strikes it while it's empty. Desorption follows from that by detailed balance. “At once” marks a constant over kT/h, about 10¹³ s⁻¹, where this theory fails and no spread is given. A reaction's rate is how fast an unreacted site is converted for good, if that were its only reaction. A product can fall back until its by-product leaves, or until a further step uses it up, which is assumed to take a second. Only the time that a site spends unreacted is counted, so a rate can exceed that step's. The rate includes the wait for a molecule, so it can't exceed the collisions, and methods that all reach that limit may still differ on the barrier. Tunnelling, other conformers and a weakly bound molecule's free gliding are left out, so the spread isn't the whole error. These are single steps on an ideal face, and not rates of growth.", "celsius": [150, 250, 350, 450], "gas_pressure_Pa": 10, "log10_collisions_with_a_site_per_second": [4.2, 4.2, 4.1, 4.1], "the_whole_molecule": {"vibrations": "calculated", "entropy_of_adsorption_J_per_mol_K_at_250_C_and_1_bar": -178, "desorption": {"log10_prefactor_per_second_at_250_C": 17.2, "arrhenius_activation_energy_eV_at_250_C": {"r²SCAN+rVV10": 1.21, "rev-vdW-DF2": 1.09, "optB88-vdW": 1.39, "HSE06-D3(BJ)": 1.47}, "log10_rate_constant_per_second": {"r²SCAN+rVV10": [2.9, 5.6, 7.5, 8.8], "rev-vdW-DF2": [4.3, 6.8, 8.5, 9.6], "optB88-vdW": [0.7, 3.9, 6.0, 7.5], "HSE06-D3(BJ)": [-0.3, 3.1, 5.4, 7.0], "spread": [4.6, 3.7, 3.1, 2.6]}}, "log10_share_of_sites_taken_if_it_did_not_react": {"r²SCAN+rVV10": [0.0, -1.5, -3.3, -4.7], "rev-vdW-DF2": [-0.3, -2.6, -4.3, -5.5], "optB88-vdW": [0.0, -0.2, -1.9, -3.4], "HSE06-D3(BJ)": [0.0, 0.0, -1.2, -2.9], "spread": [0.3, 2.6, 3.1, 2.6]}}, "reactions": [{"equation": "O–H* + MoCp₂H₂ → O–MoH(C₅H₅)₂* + H₂", "vibrations": "calculated", "over_its_transition_state_from_the_bound_molecule": {"log10_prefactor_per_second_at_250_C": 13.7, "arrhenius_activation_energy_eV_at_250_C": {"r²SCAN+rVV10": 1.37, "rev-vdW-DF2": 1.31, "optB88-vdW": 1.21, "HSE06-D3(BJ)": 1.44}, "log10_rate_constant_per_second": {"r²SCAN+rVV10": [-2.6, 0.5, 2.6, 4.2], "rev-vdW-DF2": [-1.8, 1.1, 3.2, 4.6], "optB88-vdW": [-0.6, 2.1, 4.0, 5.3], "HSE06-D3(BJ)": [-3.5, -0.2, 2.1, 3.7], "spread": [2.9, 2.3, 1.9, 1.6]}}, "log10_reverse_rate_constant_per_second": {"r²SCAN+rVV10": [4.5, 5.8, 6.7, 7.3], "rev-vdW-DF2": [4.4, 5.7, 6.6, 7.3], "optB88-vdW": [4.4, 5.8, 6.6, 7.3], "HSE06-D3(BJ)": [5.5, 6.6, 7.4, 7.9], "spread": [1.1, 0.9, 0.8, 0.6]}, "desorption_of_its_by_product": {"log10_prefactor_per_second_at_250_C": 12.3, "log10_rate_constant_per_second": {"r²SCAN+rVV10": [12.7, 12.7, 12.6, 12.5], "rev-vdW-DF2": [12.7, 12.6, 12.6, 12.5], "optB88-vdW": [12.5, 12.4, 12.4, 12.4], "HSE06-D3(BJ)": [12.4, 12.4, 12.4, 12.4], "spread": [0.3, 0.3, 0.2, 0.1]}}, "log10_chance_that_a_colliding_molecule_reacts_before_it_leaves": {"r²SCAN+rVV10": [-5.5, -5.1, -4.8, -4.6], "rev-vdW-DF2": [-6.1, -5.7, -5.3, -5.0], "optB88-vdW": [-1.4, -1.8, -2.0, -2.2], "HSE06-D3(BJ)": [-3.2, -3.3, -3.3, -3.3], "spread": [4.7, 3.9, 3.3, 2.8]}, "log10_rate_per_site_per_second_if_it_were_the_only_reaction": {"r²SCAN+rVV10": [-2.6, -1.0, -0.7, -0.5], "rev-vdW-DF2": [-2.2, -1.5, -1.1, -0.9], "optB88-vdW": [-0.6, 1.9, 2.1, 1.9], "HSE06-D3(BJ)": [-3.5, -0.2, 0.8, 0.8], "spread": [2.9, 3.4, 3.2, 2.8]}}, {"equation": "O–H* + MoCp₂H₂ → O–MoH₂(C₅H₅)* + CpH", "vibrations": "calculated and estimated", "over_its_transition_state_from_the_bound_molecule": {"log10_prefactor_per_second_at_250_C": 11.6, "log10_rate_constant_per_second": {"r²SCAN+rVV10": [-5.5, -2.2, 0.0, 1.6], "rev-vdW-DF2": [-4.7, -1.6, 0.5, 2.1], "optB88-vdW": [-4.0, -1.0, 1.0, 2.5], "HSE06-D3(BJ)": [-7.1, -3.5, -1.1, 0.7], "spread": [3.1, 2.5, 2.1, 1.8]}}, "log10_rate_per_site_per_second_if_it_were_the_only_reaction": {"r²SCAN+rVV10": [-5.7, -3.7, -3.4, -3.1], "rev-vdW-DF2": [-5.1, -4.2, -3.8, -3.5], "optB88-vdW": [-4.3, -1.3, -0.9, -1.0], "HSE06-D3(BJ)": [-7.8, -3.7, -2.4, -2.2], "spread": [3.5, 2.9, 2.9, 2.5]}}, {"equation": "MoCp₂H₂ → MoH(C₅H₅)₂* + H*", "note": "By r²SCAN+rVV10 at 150 °C its product mostly falls back, so its rate rests on the assumed further step, and would be higher if that is quicker.", "vibrations": "calculated and estimated", "over_its_transition_state_from_the_bound_molecule": {"log10_prefactor_per_second_at_250_C": 13.7, "log10_rate_constant_per_second": {"r²SCAN+rVV10": [-7.9, -3.8, -1.0, 1.1], "rev-vdW-DF2": [-7.5, -3.5, -0.7, 1.3], "optB88-vdW": [-7.5, -3.5, -0.7, 1.3], "HSE06-D3(BJ)": [-9.1, -4.7, -1.8, 0.4], "spread": [1.6, 1.2, 1.1, 0.9]}}, "log10_rate_per_site_per_second_if_it_were_the_only_reaction": {"r²SCAN+rVV10": [-14.9, -13.4, -13.2, -13.1], "rev-vdW-DF2": [-16.2, -15.3, -14.9, -14.5], "optB88-vdW": [-15.8, -12.8, -12.4, -12.4], "HSE06-D3(BJ)": [-16.1, -13.0, -12.0, -12.0], "spread": [1.3, 2.5, 2.9, 2.5]}}]}, "notes_on_the_results": {"doubts": ["This is one patch of 1.5 nm² of one glass, whose sites differ from each other and from other patches'. It has a hollow about 5 Å deep. In r²SCAN+rVV10 its three water molecules gain 1.35, 1.05 and 0.44 eV in turn, so the last is too weakly bound to stay even in moist air, and the second would probably desorb in a hot, dry reactor."]}, "run_times": ["placing of the adsorbate's starts, by geometry alone: 5 s on 4 vCPUs (Intel Xeon).", "relaxations with a learned potential, and not DFT, 2 runs (140 atoms): 2 to 25 s each on one shared H100.", "anneals by molecular dynamics, and relaxations with a learned potential, and not DFT, 5 runs (129 to 140 atoms): 42 to 59 s each on one shared H100.", "search for poses with the learned potential PET-MAD-S 1.6.0 and D3 (140 atoms): 1,505 s on 16 vCPUs (AMD EPYC).", "r²SCAN+rVV10 relaxation, with the learned potential PET-MAD choosing the steps, 18 runs (117 to 140 atoms): 49 to 711 s each on 16 vCPUs (AMD EPYC, Intel Xeon).", "r²SCAN+rVV10 single point, with a search for lower electronic states, 34 runs (117 to 140 atoms): 98 to 1,204 s each on 16 vCPUs (AMD EPYC, Intel Xeon).", "r²SCAN+rVV10 relaxation of a molecule in the DFT code, with the learned potential PET-MAD choosing the steps, 5 runs (2 to 23 atoms): 12 to 298 s each on 8 vCPUs (AMD EPYC, Intel Xeon).", "r²SCAN+rVV10 single point of a molecule in the DFT code, with a search for lower electronic states, 4 runs (2 to 23 atoms): 16 to 86 s each on 8 vCPUs (AMD EPYC, Intel Xeon).", "search for the step's paths with the learned potential PET-MAD and D3(BJ), 3 runs (140 atoms): 5,049 to 8,681 s each on 32 vCPUs (Intel Xeon).", "first guesses at the step's saddles with the learned potential PET-MAD and D3(BJ), 3 runs (140 atoms): 388 to 676 s each on 16 vCPUs (AMD EPYC, Intel Xeon).", "searches for saddles and their ends with a learned potential, and not DFT, 9 runs (140 atoms): 16 to 493 s each on one shared H100.", "turning groups about their bonds, with no energies, 3 runs: 2 s each on 4 vCPUs (AMD EPYC).", "checks of the proposed structures with the learned potential PET-MAD and D3(BJ), 3 runs (140 atoms): 529 to 859 s each on 8 vCPUs (AMD EPYC).", "r²SCAN+rVV10 search for saddles and their ends in the DFT code, with the learned potential PET-MAD choosing the steps, 5 runs (140 atoms): 984 to 18,627 s each on 32 vCPUs (AMD EPYC, Intel Xeon).", "rev-vdW-DF2 single point of a molecule in the DFT code, with a search for lower electronic states, 4 runs (2 to 23 atoms): 9 to 53 s each on 8 vCPUs (AMD EPYC, Intel Xeon).", "optB88-vdW single point of a molecule in the DFT code, with a search for lower electronic states, 4 runs (2 to 23 atoms): 9 to 56 s each on 8 vCPUs (AMD EPYC, Intel Xeon).", "HSE06-D3(BJ) single point of a molecule in the DFT code, with a search for lower electronic states (23 atoms): 8 s on one H200.", "HSE06-D3(BJ) single point of a molecule in the DFT code, with a search for lower electronic states, 3 runs (2 to 11 atoms): 9 to 67 s each on 8 vCPUs (AMD EPYC, Intel Xeon).", "rev-vdW-DF2 single point, with a search for lower electronic states, 3 runs (117 to 140 atoms): 51 to 72 s each on 16 vCPUs (AMD EPYC).", "optB88-vdW single point, with a search for lower electronic states, 3 runs (117 to 140 atoms): 52 to 86 s each on 16 vCPUs (AMD EPYC).", "HSE06-D3(BJ) single point, with a search for lower electronic states (117 atoms): 23 s on one H200.", "rev-vdW-DF2 single points on 6 structures in the DFT code, with a search for lower electronic states, 2 runs (140 atoms): 367 to 792 s each on 16 vCPUs (AMD EPYC).", "optB88-vdW single points on 6 structures in the DFT code, with a search for lower electronic states, 2 runs (140 atoms): 371 to 1,220 s each on 16 vCPUs (AMD EPYC, Intel Xeon).", "HSE06-D3(BJ) single points on 6 structures in the DFT code, with a search for lower electronic states, 2 runs (140 atoms): 3,314 to 8,661 s each on 16 vCPUs (AMD EPYC, Intel Xeon).", "HSE06-D3(BJ) single point, with a search for lower electronic states, 2 runs (129 to 140 atoms): 555 to 1,652 s each on 16 vCPUs (AMD EPYC, Intel Xeon).", "rev-vdW-DF2 single points on 3 structures in the DFT code, with a search for lower electronic states (140 atoms): 258 s on 16 vCPUs (AMD EPYC).", "optB88-vdW single points on 3 structures in the DFT code, with a search for lower electronic states (140 atoms): 739 s on 16 vCPUs (Intel Xeon).", "HSE06-D3(BJ) single points on 3 structures in the DFT code, with a search for lower electronic states (140 atoms): 4,041 s on 16 vCPUs (Intel Xeon).", "rev-vdW-DF2 single points on 4 structures in the DFT code, with a search for lower electronic states (140 atoms): 467 s on 16 vCPUs (AMD EPYC).", "optB88-vdW single points on 4 structures in the DFT code, with a search for lower electronic states (140 atoms): 1,145 s on 16 vCPUs (Intel Xeon).", "HSE06-D3(BJ) single points on 4 structures in the DFT code, with a search for lower electronic states (140 atoms): 1,862 s on 16 vCPUs (AMD EPYC).", "r²SCAN+rVV10 force constants by finite differences in the DFT code, 21 runs (117 to 140 atoms): 213 to 2,588 s each on 16 vCPUs (AMD EPYC, Intel Xeon).", "r²SCAN+rVV10 force constants by finite differences in the DFT code, 2 runs (2 to 23 atoms): 40 to 1,501 s each on 8 vCPUs (Intel Xeon)."]}